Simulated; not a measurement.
{"formula": "In", "space_group": "P6_3/mmc", "property": "relaxed structure and formation energy", "method": {"name": "r²SCAN", "program": "dft", "known_error": "On elements in our tests, it missed measured volumes by 1.5% on average. Its competing phases and elements may have used one too. Put on one zero, their energies agreed within 0.13 meV per atom in nine of ten, but about one magnetic run in fifty ended in another state."}, "notes": ["A learned potential took the relaxation's first steps, and DFT finished it. No distortion of lower symmetry was looked for, except any that an order of spins or orbitals brings, so the crystal may be unstable against one.", "The hull is built from a list of measured and predicted phases of these elements, in the same method. Most of those were relaxed by a learned potential and then loosely by DFT, which in a few left the potential's cell as it was.", "The states at the Fermi level are averaged over about 0.1 eV.", "A label such as In1 counts that element's sites, in the structure's order.", "The relaxed crystal is itself among the listed phases, one from the Materials Project."], "values": {"formation_energy_eV_per_atom": 0.004, "cohesive_energy_eV_per_atom": 2.39, "band_gap_eV": 0.0, "states_at_fermi_level_per_eV_per_atom": 0.39, "unenhanced_sommerfeld_coefficient_mJ_per_K2_per_mol_of_atoms": 0.92, "density_g_per_cm3": 7.25, "volume_Å3_per_atom": 26.31, "magnetic_order": "none", "dimensions_of_bonding": 3, "is_polar": false, "nearest_neighbours_Å": {"In–In": 3.32}, "neighbours": {"In1": "12 In (6 at 3.32 and 6 at 3.36 Å) [cuboctahedron]", "In2": "12 In (6 at 3.32 and 6 at 3.36 Å) [anticuboctahedron]"}}, "measured": ["Measured on In (I4/mmm): Sommerfeld coefficient 1.69 mJ/(K² mol of atoms) (from the heat capacity).", "Measured on In (body-centered tetragonal, I4/mmm): Sommerfeld coefficient 1.69 mJ/(K²·mol of atoms).", "Measured on In (I4/mmm): Sommerfeld coefficient 1.672 mJ/(K²·mol of atoms).", "Measured on In (I4/mmm): band gap 0 eV (a metal, no gap).", "Measured on In (I4/mmm): cohesive energy 2.52 eV per atom (298 K).", "Measured on In (I4/mmm): cohesive energy 2.53 eV per atom (heat of atomization).", "Measured on In (tetragonal, I4/mmm): cohesive energy 2.52 eV per atom.", "Measured on In (phase not stated): density 7.28 g/cm³ (4.2 K).", "Measured on In (A6, I4/mmm): density 7.31 g/cm³ (298 K).", "Measured on In (face-centered tetragonal, I4/mmm): density 7280 kg/m³ (293 K).", "Measured on In (I4/mmm): volume 26.14 Å³/atom (diffraction).", "Measured on In (I4/mmm): volume 26.02 Å³/atom (diffraction)."], "structure": {"cell": {"a": 3.315, "c": 11.058}, "sites": [["In", "2a", 0, 0, 0], ["In", "2c", "1/3", "2/3", 0.25]], "relaxed_in": "r²SCAN", "before_relaxation": {"source": "a calculated one from the Open Quantum Materials Database", "space_group": "P6_3/mmc", "cell": {"a": 3.374, "c": 10.812}, "sites": [["In", "2a", 0, 0, 0], ["In", "2c", "1/3", "2/3", 0.25]]}}, "notes_on_the_results": {"notes": ["The formation energy is relative to tetragonal In.", "Another structure of this formula, a measured one (COD 2100456) in space group I4/mmm, lies 4 meV per atom below the crystal, which counts as a tie, and has nearly the same volume.", "No moments survive from a start with parallel spins."]}, "run_times": {"relaxation_and_ground_state": ["The learned potential PET-MAD, first guess at the structure, which DFT may not use (4 atoms): 16 s on 4 vCPUs (AMD EPYC).", "r²SCAN single point (4 atoms, 98 k-points, spin-polarised): 7 s on 4 vCPUs (AMD EPYC).", "r²SCAN relaxation (4 atoms, 484 k-points, 5 steps): 8 s on 4 vCPUs (AMD EPYC).", "r²SCAN relaxation (4 atoms, 2,400 k-points, 6 steps): 10 s on 16 vCPUs (AMD EPYC).", "r²SCAN single point with band energies (4 atoms, 576 k-points, bands at 184 k-points): 16 s on 4 vCPUs (AMD EPYC).", "Together these used 5.8 vCPU-minutes."]}}